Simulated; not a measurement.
{"formula": "In3AlP4", "space_group": "P-43m", "property": "Pockels effect", "method": {"name": "r²SCAN perturbation theory for χ⁽²⁾, the Raman tensors, the Born charges and the vibrations at Γ, in a clamped cell at 0 K and at low optical frequency", "program": "The DFT code, with our own scripts for combining those by Veithen, Gonze and Ghosez's formula", "known_error": "In our tests on ten bulk crystals with gaps over 1.5 eV in r²SCAN, a main entry was typically 16% from the measured one and 0.6 to 1.3 times it, but three or four times off against films of AlN and GaN, and other entries were rougher."}, "notes": ["r is in Voigt's notation, with x, y and z along a, b and c. Symmetry gives the entries that aren't listed, and all change sign in the inverted crystal.", "Each largest value is over all polarisations of the light and directions of the field. The field's sense, which isn't given, is the one that makes r positive, and its parts' signs follow that.", "A field E changes the refractive index n by −n³rE/2.", "A direction in square brackets is a lattice vector's.", "The remaining notes are on the crystal's structure and ground state.", "The gap in r²SCAN is typically 20 to 30% too narrow, by our tests."], "values": {"largest_r_pm_per_V": 2.15, "largest_n3r_pm_per_V": 57.4, "largest_n3r_over_the_permittivity_along_the_field_pm_per_V": 4.91, "of_the_largest_r": {"light_polarised": "along [111]", "field": "along [111]", "electrons_part_pm_per_V": 2.67, "ions_part_pm_per_V": -0.52, "clamped_permittivity_along_the_field": 11.7, "vibrations_that_give_most": [{"frequency_cm-1": 308, "part_pm_per_V": -0.6, "kinetic_energy": "84% on P and 15% on In"}, {"frequency_cm-1": 97, "part_pm_per_V": 0.15, "kinetic_energy": "66% on In, 19% on P and 15% on Al"}, {"frequency_cm-1": 394, "part_pm_per_V": -0.09, "kinetic_energy": "56% on Al and 44% on P"}]}, "r_pm_per_V": {"r41": -1.87}, "electrons_parts_pm_per_V": {"r41": -2.31}, "ions_parts_pm_per_V": {"r41": 0.45}, "refractive_index": 2.987}, "structure": {"cell": {"a": 5.793}, "sites": [["In", "3c", 0, 0.5, 0.5], ["Al", "1a", 0, 0, 0], ["P", "4e", 0.2386, 0.2386, 0.2386]], "relaxed_in": "r²SCAN", "starting_structure": "a calculated one from the Alexandria database"}, "ground_state": {"method": "r²SCAN", "program": "dft", "energy_above_hull_meV_per_atom": 9, "magnetic_order": "none"}, "notes_on_the_results": {"notes": ["The electrons' response keeps r²SCAN's own gap, which is about 1.7 eV on its k-mesh, though a mesh can miss the band edges. The cell is clamped, as above its acoustic resonances, so the part that a piezoelectric strain adds is left out.", "The product n³r is largest for about the same light and field as r.", "The ratio of n³r to the clamped permittivity along the field is largest for about the same light and field as r."]}, "run_times": {"this_property": ["r²SCAN DFPT Raman tensors and χ⁽²⁾ with their ground state (8 atoms, 4×4×4 k-mesh, 7×7×7 k-mesh for the density and further k-points of its own for the field's response): 99 s on 16 vCPUs (AMD EPYC).", "r²SCAN DFPT Γ-point phonons, permittivity and Born charges with their ground state (8 atoms, 5×5×5 k-mesh, 5×5×5 k-mesh for the density and further k-points of its own for the field's response): 20 s on 16 vCPUs (AMD EPYC).", "Together these used 32 vCPU-minutes."]}}